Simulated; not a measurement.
{"fragment": "MoCp(NO)", "formula": "MoC5H5NO", "abbreviations": {"Cp": "cyclopentadienyl, C5H5"}, "face": "Mo(111)", "about": "Part of a network of reactions for the thermal atomic layer deposition of Mo on itself. The slab was cut from the crystal at rev-vdW-DF2's lattice (a = 3.149 Å), and is 9.7 Å thick, with its lowest 50% of atoms held. In rev-vdW-DF2 its surface energy is 8% above that of the lowest face that was tried, (110). In rev-vdW-DF2's tests of this slab with Cl, CO and an adatom, a finer k-mesh than the energies' moved an energy of adsorption by up to 0.03 eV (1.5%), a wider cell (where the site was the same) by 0.010 eV (0.6%), and more held layers by 0.06 eV (3.7%), where the percentages are of those energies' mean size.", "method": "Plane-wave PAW DFT. rev-vdW-DF2 made the structures and vibrations, from starts that learned potentials proposed, and r²SCAN+rVV10, optB88-vdW and RPBE are single points on those structures. optB88-vdW is close kin to rev-vdW-DF2, so their agreement shows little, and RPBE has no dispersion, so it binds large fragments too weakly. A star marks what is adsorbed. Each fragment is alone in its cell on a clean face, where a film that grows is crowded and rough. Energies are electronic, with no zero-point energy unless they say so. The slab is Mo84, with its lowest 42 atoms held, in a cell of 1.20 nm² by 27.5 Å, with a dipole correction. Its k-mesh is 2×2 shifted for structures and 3×3 shifted for energies, which are extrapolated from a Gaussian smearing of 0.2 eV. Each energy had a search for lower electronic states. rev-vdW-DF2's also tested for a magnet, and the other methods have spin only where it found one. Free molecules and solids were relaxed in rev-vdW-DF2 too, in cells and meshes of their own, and each method has one cutoff for them and the slab. Atoms count as bonded within 1.22 times the sum of their covalent radii plus 0.1 Å, and hollows of different stacking aren't told apart. Wavenumbers are with the slab held still, so by the reduced mass the stretch of a bond to one of its atoms is too low, by up to about half where that atom is much the lighter.", "search": "The learned potential PET-MAD relaxed 112 starts, which were made by docking it at random sites. It then tried 96 changes to the lowest. Another learned potential relaxed 144 more starts. DFT relaxed 6 of the proposed structures. Its state came from none of those searches' starts, but from a second search or a saddle's descent.", "known_errors": ["Against 9 binding energies of H, O and small molecules on Ru, Rh and Ir, derived from measurements, the mean absolute error was 0.33 eV (29% of the mean size) in rev-vdW-DF2, 0.49 (43%) in r²SCAN+rVV10, 0.33 (29%) in optB88-vdW and 0.29 (25%) in RPBE. In rev-vdW-DF2, all of them were too strong. RPBE's error is mostly that of NH₃ and two alkanes, which it binds too weakly or not at all. In rev-vdW-DF2, 7 differences between them of over 0.2 eV (0.61 on average) were 25% off, and 100% had the right sign. So rev-vdW-DF2 missed our pass mark (0.2 eV and 25%, with differences under 50% off and 85% right in sign). Trends between faces are barely tested. No measured case had a halogen, a precursor or a large ligand, or was on Mo or a compound.", "In all 26 whole reactions that were checked against tabulated enthalpies (of metal halides, carbonyls and RuO₄), all four methods put the way from the gaseous precursor to the film too far uphill, by a mean 1.6 to 1.9 eV a molecule (47% to 57% of the mean size). Their spread doesn't show this error, and how it's shared among the steps is unknown.", "A random 75 early fragments were searched again, about three times as hard and from another seed. In rev-vdW-DF2 that found a state over 0.1 eV lower (3% of a mean formation energy) in 6 of them, by at most 0.8 eV. The larger ones among them had had about 50 to 65 starts on PET-MAD, where later ones have 112."], "first_starts_that_became_something_else_on_PET-MAD": {"MoCpN* + O*": 11, "MoH(cyclo[CCHCHCHCH])(NO)*": 3, "MoOCpN*": 2, "Mo(cyclo[CCHCHCHCH])(NO)* + H*": 1, "others": 1}, "formation_energy_eV": {"reaction": "Mo(solid) + 5 CH4(g) + NH3(g) + H2O(g) → MoCp(NO)* + 10 H2(g)", "rev-vdW-DF2": 4.71, "r²SCAN+rVV10": 5.33, "optB88-vdW": 4.65, "RPBE": 6.95, "range": "2.30 eV, 43% of their mean size (0.68 eV without RPBE)", "signs": "agree"}, "in_rev-vdW-DF2": {"bonded": "Mo to 7 Mo; C to 1 Mo (×5); N to 2 Mo; O to 1 Mo", "bonds_to_the_slab_Å": {"Mo1–Mo(s)": [2.45, 2.66, 2.7, 2.75, 3.01, 3.02, 3.06], "C2–Mo(s)": [2.34], "C4–Mo(s)": [2.35], "C6–Mo(s)": [2.35], "C8–Mo(s)": [2.42], "C10–Mo(s)": [2.41], "N12–Mo(s)": [2.05, 2.43], "O13–Mo(s)": [2.17]}, "own_bonds_Å": {"C2–C4": 1.43, "C4–C6": 1.43, "Mo1–C8": 2.62, "C6–C8": 1.43, "Mo1–C10": 2.65, "C2–C10": 1.44, "C8–C10": 1.44, "Mo1–N12": 2.08, "Mo1–O13": 2.11, "N12–O13": 1.48}, "bader_charge_e": -1.37, "bader_charges_e": {"Mo1": 0.56, "C2": -0.13, "C4": -0.16, "C6": -0.12, "C8": -0.19, "C10": -0.19, "N12": -0.7, "O13": -0.71}, "work_function_eV": {"clean": 4.27, "with_it": 4.03}, "d_band_centre_of_the_bonded_atoms_when_clean_eV": -0.17, "largest_move_of_a_slab_atom_Å": 0.36, "wavenumbers_cm-1": "64 88 107 129 144 164 198 242 273 296 322 358 394 449 557 558 646 739 742 746 784 793 836 840 977 978 1037 1041 1080 1232 1325 1333 1381 1390 3067 3090 3099 3133 3135", "structure_Å": "Mo1 0.00 0.00 0.88; C2 3.01 -1.72 2.29; H3 3.19 -2.79 2.24; C4 4.01 -0.70 2.21; H5 5.09 -0.87 2.16; C6 3.36 0.56 2.32; H7 3.84 1.54 2.30; C8 1.97 0.33 2.57; H9 1.26 1.10 2.88; C10 1.75 -1.09 2.54; H11 0.84 -1.62 2.85; N12 -1.92 0.69 1.28; O13 -1.75 -0.64 1.87; Mo(s) 0.06 0.01 -1.57; Mo(s) -2.54 0.53 -0.67; Mo(s) 0.85 -2.44 -0.68; Mo(s) 1.71 2.00 -0.68; Mo(s) -0.81 2.51 0.10; Mo(s) 2.57 -0.47 0.36; Mo(s) -1.70 -1.96 0.15"}, "doubts": ["Some of these results are doubtful; see the notes after them."], "notes_on_the_results": {"doubts": ["In DFT 5 of its 6 starts didn't stay whole, and the lowest of those became MoCpN* + O*, so this minimum may be a high and short-lived one, whose energy is no guide to how strongly the face binds it."]}, "run_times": ["a search for a fragment's poses with the learned potential PET-MAD (97 atoms): 829 s on 16 vCPUs (AMD EPYC).", "relaxations with a learned potential, and not DFT (97 atoms): 29 s on one shared H100.", "rev-vdW-DF2 relaxation of a slab, 7 runs (84 to 97 atoms): 71 to 730 s each on 16 vCPUs (AMD EPYC, Intel Xeon).", "rev-vdW-DF2 single point on a slab, with a search for lower electronic states, 3 runs (84 to 97 atoms): 73 to 595 s each on 16 vCPUs (AMD EPYC, Intel Xeon).", "r²SCAN+rVV10 single point on a slab, with a search for lower electronic states, 2 runs (84 to 97 atoms): 220 to 247 s each on 16 vCPUs (AMD EPYC).", "optB88-vdW single point on a slab, with a search for lower electronic states, 2 runs (84 to 97 atoms): 70 to 145 s each on 16 vCPUs (AMD EPYC, Intel Xeon).", "RPBE single point on a slab, with a search for lower electronic states, 2 runs (84 to 97 atoms): 80 to 309 s each on 16 vCPUs (AMD EPYC, Intel Xeon).", "rev-vdW-DF2 force constants of an adsorbate by finite differences in the DFT code, 3 runs (97 atoms): 522 to 673 s each on 16 vCPUs (AMD EPYC)."]}